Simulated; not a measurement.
{"material": "amorphous La₆₁Nb₃₉ oxide", "nominal_atomic_percent": {"La": 21.11, "Nb": 13.49, "O": 65.4}, "how_its_cells_were_made": "The learned potential PET-MAD-S 1.6 cooled 6 melts of about 99 atoms (starting temperature 3700 to 4400 K) at 81 to 97 K/ps, with its pressure corrected to DFT's, to 45% of their starting temperature, and then to 300 K in a few ps. VASP, in r²SCAN+rVV10 without spin, then relaxed each glass's atoms and volume at 0 K. Springs kept the hot anions from pairing. So fast a quench leaves more disorder than a real glass has, and the composition may really crystallise or unmix.", "cells": 6, "density": {"method": "The volume that VASP's r²SCAN+rVV10 gave after the learned potential's quench.", "known_error": "It was 4% from the measured density (root mean square) in 45 oxide glasses and dense films.", "g_per_cm3": 5.68}, "thermal_conductivity": {"method": "Calculated by the harmonic theory of Allen and Feldman, in r²SCAN+rVV10 without spin, by our plane-wave PAW DFT code. That relaxed each cell's atoms again at its volume, to 0.003 eV/Å, and found its force constants by perturbation theory, at 500 eV and Γ. They were interpolated to 4×4×4 wavevectors, with the long-ranged forces of the Born charges. A mode's diffusivity sums its couplings to the others by the heat flux, and we gave that sum's delta function a Gaussian's standard deviation of 0.89 to 0.96 meV, which is four spacings of the lower half of the modes. The modes have Bose–Einstein statistics, and the structure is frozen at every temperature. Anharmonicity, the long free paths of sound waves, any electrons' heat and a film's interfaces are left out.", "known_error": "It usually reads low, and it failed its check on films. For about 55 bulk oxide glasses at room temperature, it gave a median 0.8 of the measured value, and 0.65 to 1.1 for eight in ten. About a quarter of those were measured as diffusivities, which we multiplied by our own heat capacities. For 19 oxide and nitride films the median was 0.8 too, but that range was 0.5 to 1.6, and it predicted the changes between one laboratory's films no better than assuming none. In–Zn and In–Ga–Zn oxides read 0.45 to 0.75, and no oxide of Hf or Zr could be checked. Other temperatures are nearly unchecked, and the cold values can be much lower still, as Si₃N₄'s was at 100 K.", "numerical_tests": "In tests on three to fourteen oxide cells each, other k-points, a higher cutoff or HSE06 moved the value at 300 K by under 2%. Twice the atoms moved Al₂O₃'s by 2%, and SiO₂'s by −1 ± 8%. VASP's force constants, with our own sum, agreed within 3% in two cells.", "cautions": ["Some of these results are doubtful; see the notes after them."], "at_300_k_w_per_m_k": 0.707, "its_standard_error_over_the_cells": 0.01, "by_cell_at_300_k_w_per_m_k": {"1": 0.721, "2": 0.647, "3": 0.728, "4": 0.721, "5": 0.701, "6": 0.726}, "thermal_diffusivity_at_300_k_mm2_per_s": 0.328, "by_temperature_w_per_m_k": {"100 K": 0.39, "150 K": 0.514, "200 K": 0.602, "250 K": 0.664, "300 K": 0.707, "400 K": 0.761, "500 K": 0.791, "600 K": 0.809}, "notes_on_the_results": {"cautions": ["In cells 3 and 5, some interpolated modes away from Γ are imaginary, and are left out."]}}, "minimum_thermal_conductivity": {"method": "Cahill and Pohl's formula, for comparison, with the speeds of sound from Voigt's averages of VASP's r²SCAN+rVV10 elastic constants. For those a learned potential proposed how the ions follow a strain.", "known_error": "For about 75 oxides and nitrides, the value at 300 K was a median 1.0 times the measured one, and 0.7 to 1.6 for eight in ten. Such cells' Young's moduli average about a fifth under the measured ones, so the speeds are probably a tenth low.", "longitudinal_and_transverse_speeds_km_per_s": [4.44, 2.21], "at_300_k_w_per_m_k": 0.74, "at_high_temperature_w_per_m_k": 0.8}, "thermodynamics": {"method": "Our harmonic sums over the same r²SCAN+rVV10 modes of our DFT code, at constant volume.", "known_error": "They weren't checked against measurements. They leave out anharmonicity, expansion, the glass transition and the configurational entropy.", "heat_capacity_j_per_g_k": {"100 K": 0.181, "150 K": 0.258, "200 K": 0.313, "250 K": 0.352, "300 K": 0.38, "400 K": 0.414, "500 K": 0.434, "600 K": 0.446}, "vibrational_entropy_at_300_k_j_per_k_and_mole_of_atoms": 23.3, "zero_point_energy_mev_per_atom": 59.8}, "vibrations": {"method": "Our sums over the same harmonic r²SCAN+rVV10 modes and Allen–Feldman diffusivities of our DFT code, with the cells pooled. A participation ratio is 1 where all atoms share a mode's energy equally.", "known_error": "They weren't checked against measurements. In four cells of various glasses, VASP's wavenumbers agreed within about 5 cm⁻¹ (root mean square). So small a cell describes the lowest band poorly, and overstates a localised mode's participation ratio.", "columns": ["per cent of the modes", "their mean diffusivity in mm²/s", "per cent of the conductivity at 300 K", "their mean participation ratio at Γ", "per cent of the infrared intensity at Γ, by the Born charges of every cell"], "by_wavenumber_per_cm": {"0 to 50": [3.0, 0.716, 8.2, 0.2, 0.3], "50 to 100": [10.3, 0.466, 18.2, 0.25, 1.6], "100 to 150": [11.5, 0.375, 16.0, 0.33, 4.1], "150 to 200": [10.6, 0.292, 11.1, 0.4, 7.6], "200 to 250": [9.4, 0.254, 8.3, 0.41, 7.5], "250 to 300": [8.4, 0.237, 6.6, 0.36, 9.5], "300 to 350": [8.3, 0.278, 7.2, 0.36, 13.3], "350 to 400": [7.6, 0.279, 6.3, 0.33, 9.4], "400 to 450": [5.7, 0.289, 4.5, 0.29, 5.2], "450 to 500": [4.8, 0.277, 3.3, 0.23, 5.5], "500 to 550": [4.0, 0.256, 2.4, 0.21, 6.5], "550 to 600": [3.7, 0.297, 2.3, 0.2, 10.5], "600 to 650": [3.3, 0.338, 2.1, 0.23, 8.3], "650 to 700": [2.5, 0.395, 1.7, 0.22, 5.0], "700 to 750": [2.3, 0.332, 1.2, 0.18, 2.8], "750 to 800": [2.3, 0.153, 0.5, 0.13, 1.7], "800 to 850": [2.0, 0.057, 0.1, 0.08, 1.0], "850 to 900": [0.3, 0.017, 0.0, 0.04, 0.2]}}, "dielectric_response": {"method": "Perturbation theory in r²SCAN+rVV10 by our DFT code, on a shifted 2×2×2 mesh, with the ions' part from the harmonic modes at Γ. One soft mode can dominate that part in a cell, so these are medians over every cell.", "known_error": "These weren't themselves checked against measurements. In 356 oxide cells both constants were a median 2% above those of a method in VASP, whose static constant erred by about 25% against measured oxides. That one was 1.6 to 1.8 times too high for five of nine films with much La or Zr, and only 0.4 to 0.6 of the four highest measured constants, those of Nb₂O₅, SrTa₂O₆, LaLuO₃ and a bismuth borate.", "electronic_dielectric_constant": 4.34, "static_dielectric_constant": 24.6, "mean_born_charges_e": {"La": 4.27, "Nb": 5.45, "O": -2.51}}, "run_times": ["r²SCAN+rVV10 relaxation, perturbation theory with a field and Allen–Feldman sums in our DFT code, 6 runs (98 to 104 atoms): 610 to 756 s each on 16 vCPUs (AMD EPYC)."]}